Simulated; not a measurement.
{"formula": "Ba8PtAs2", "space_group": "C2/m", "property": "relaxed structure and formation energy", "method": {"name": "r²SCAN", "program": "our DFT code", "known_error": "On alloys and other crystals with few anions or none in our tests, it missed measured formation enthalpies by 0.05 eV per atom and volumes by 1.5% on average. Its competing phases and elements may have used any of our builds. Put on one zero, their energies agreed within 0.13 meV per atom in nine of ten, but about one magnetic run in fifty ended in another state."}, "notes": ["A learned potential took the relaxation's first steps, and DFT finished it. No distortion of lower symmetry was looked for, except any that an order of spins or orbitals brings, so the crystal may be unstable against one.", "The values with spin–orbit coupling rest on a further run, with no atom moved and the spins started along c. All the others leave it out. In our tests on six compounds, our DFT code and VASP differed by 0.01 eV per atom on average in the coupling's effect on the formation energy.", "The hull is built from a list of measured and predicted phases of these elements, in the same method. Most of those were relaxed by a learned potential and then loosely by DFT, which in a few left the potential's cell as it was.", "In our tests the cohesive energies of 22 transition metals missed by 0.4 eV per atom on average, and a compound carries its elements' errors in proportion.", "The states at the Fermi level are averaged over about 0.1 eV.", "A label such as Ba1 counts that element's sites, in the structure's order.", "The formation energy is relative to bcc Ba, fcc Pt and black As (not its usual form).", "Our list of phases has no other structure of this formula, so none was compared.", "r²SCAN can give a metal moments that are too large, or that the real one lacks, and can choose the wrong order."], "caution": "Some of these results are doubtful; see the notes after them.", "structure": {"cell": {"a": 13.892, "b": 9.972, "c": 8.122, "beta": 108.05}, "sites": [["Ba", "4i", 0.1344, 0, 0.7484], ["Ba", "4i", 0.4338, 0, 0.2611], ["Ba", "8j", 0.1495, 0.2091, 0.2447], ["Pt", "2a", 0, 0, 0], ["As", "4i", 0.3048, 0, 0.5323]], "relaxed_in": "r²SCAN", "before_relaxation": {"source": "a calculated one from the Alexandria database", "space_group": "C2/m", "cell": {"a": 14.004, "b": 10.042, "c": 8.085, "beta": 107.89}, "sites": [["Ba", "4i", 0.1349, 0, 0.7457], ["Ba", "4i", 0.4291, 0, 0.2484], ["Ba", "8j", 0.1499, 0.2068, 0.2431], ["Pt", "2a", 0, 0, 0], ["As", "4i", 0.3135, 0, 0.5372]]}}, "values": {"formation_energy_eV_per_atom": -0.749, "energy_above_hull_meV_per_atom": 77, "cohesive_energy_eV_per_atom": 3.27, "band_gap_eV": 0.0, "states_at_fermi_level_per_eV_per_atom": 0.72, "unenhanced_sommerfeld_coefficient_mJ_per_K2_per_mol_of_atoms": 1.69, "density_g_per_cm3": 4.48, "volume_Å3_per_atom": 48.63, "magnetic_order": "ferromagnetic", "kind_of_order_is_decided_in_this_method": false, "net_moment_μB_per_formula_unit": 1.38, "formation_energy_with_spin_orbit_eV_per_atom": -0.737, "band_gap_with_spin_orbit_eV": 0.0, "states_at_fermi_level_with_spin_orbit_per_eV_per_atom": 0.68, "dimensions_of_bonding": 3, "is_polar": false, "nearest_neighbours_Å": {"Ba–Pt": 3.17, "Ba–As": 3.24}, "neighbours": {"Ba1": "1 Pt at 3.17 Å and 1 As at 3.35 Å (Pt–Ba–As 172°)", "Ba2": "2 As at 3.24 and 3.50 Å (113° apart)", "Ba3": "1 Pt at 3.17 Å and 2 As at 3.37 Å", "Pt": "6 Ba at 3.17 Å [octahedron, angles 82 to 98°]", "As": "7 Ba at 3.24 to 3.50 Å"}, "shortest_distances_of_other_pairs_Å": {"Ba–Ba": 3.74}, "lowest_mixture_of_other_formulas": [{"formula": "Ba5As3", "space_group": "P6_3/mcm", "share_of_atoms": 0.485, "formation_energy_eV_per_atom": -1.269, "structure_is_from": "the Materials Project"}, {"formula": "Ba4Pt", "space_group": "P2/m", "share_of_atoms": 0.455, "formation_energy_eV_per_atom": -0.463, "structure_is_from": "OQMD"}, {"formula": "Ba", "share_of_atoms": 0.061}], "energy_above_that_mixture_meV_per_atom": 77}, "notes_on_the_results": {"notes": ["A rougher run with slight opposed spins ended close enough in energy to parallel spins that those may not be the lowest, so the kind of order isn't decided."]}, "run_times": {"relaxation_and_ground_state": ["The learned potential PET-MAD, first guess at the structure, which DFT may not use (11 atoms): 15 s on 4 vCPUs (Intel Xeon).", "Our DFT code, r²SCAN single point (11 atoms, 24 k-points, spin-polarised): 75 s on 4 vCPUs (Intel Xeon).", "Our DFT code, r²SCAN single point, 11 runs (light settings): from 6 s (11 atoms, 105 k-points) to 1.7 min (22 atoms, 50 k-points, spin-polarised) on 16 vCPUs, summing to 9.2 min.", "Our DFT code, r²SCAN relaxation, 7 runs (11 atoms): from 13 s (175 k-points, 2 steps) to 3.0 min (75 k-points, spin-polarised, 11 steps) on 16 vCPUs (Intel Xeon), summing to 8.8 min.", "Our DFT code, r²SCAN single point with band energies (11 atoms, 175 k-points, bands at 162 k-points, spin-polarised): 56 s on 16 vCPUs (AMD EPYC).", "Our DFT code, r²SCAN single point with density of states (11 atoms, 36 k-points, 288-point k-mesh for the density of states, spin-polarised): 47 s on 16 vCPUs (Intel Xeon).", "Our DFT code, r²SCAN+SOC single point with density of states (11 atoms, 36 k-points, 288-point k-mesh for the density of states): 3.0 min on 16 vCPUs (Intel Xeon).", "Together these used 6.1 vCPU-hours."]}}